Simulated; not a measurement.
{"series": "Capture at the levels of N_Si–Ni_i in silicon", "what_changes": "the charge", "about": "These values are gathered from the members' own records, and the series may have further members that aren't given here. A pair of members is compared in the methods that have both. The methods disagree on it if two put it in opposite orders, each by more than any stated margin, and it's otherwise too close to tell if one is within that margin. Signs are counted likewise. A percentage is null where the mean size is within the margin. Agreement between methods doesn't show that they're right.", "quantities": [{"quantity": "the level above the valence band, in eV", "methods_and_checks": ["DFT, in supercells of 120 to 224 sites, with the screened hybrid HSE06, r²SCAN with 1/ε∞ of exact exchange (DD-r²SCAN), the middle-range hybrid HISS and plain r²SCAN. Each has its own band edges and its own curves, along the line between the two charges' minima. A small v is a vacancy. HSE06's levels passed their lab check, missing 55 measured ones, mostly in Si, Ge and GaN, by 0.13 eV on average (10% of the gap), while HISS's and r²SCAN's failed it. HSE06's differences within a host missed by 0.14 eV, nearly their own mean size, its only three in oxides were about 0.4 eV too shallow, and no gate oxide or silicon nitride was checked."], "members": [{"member": "(+1/0)", "note": "Its own record has further notes.", "HSE06": 0.39, "DD-r²SCAN": 0.37, "HISS": 0.51, "r²SCAN": 0.19}, {"member": "(0/-1)"}]}, {"quantity": "the mean of the two charges' relaxation energies, in eV", "methods_and_checks": ["DFT, in supercells of 120 to 224 sites, with the screened hybrid HSE06, r²SCAN with 1/ε∞ of exact exchange (DD-r²SCAN), the middle-range hybrid HISS and plain r²SCAN. Each has its own band edges and its own curves, along the line between the two charges' minima. A small v is a vacancy. These missed their lab check: 20 in HSE06, mostly in GaN, were too large by 0.17 eV on average (53% of their mean), as an offset and not a factor, though changes within a host were good to 28%."], "members": [{"member": "(+1/0)", "note": "Its own record has further notes.", "HSE06": 0.29, "DD-r²SCAN": 0.24, "HISS": 0.39, "r²SCAN": 0.17}, {"member": "(0/-1)"}]}, {"quantity": "the classical barrier to capturing a hole, in eV, where the level is in the gap and the curves give one under 2.5", "methods_and_checks": ["DFT, in supercells of 120 to 224 sites, with the screened hybrid HSE06, r²SCAN with 1/ε∞ of exact exchange (DD-r²SCAN), the middle-range hybrid HISS and plain r²SCAN. Each has its own band edges and its own curves, along the line between the two charges' minima. A small v is a vacancy. These missed their lab check: half of 16 in HSE06 were 0.12 to 2.3 eV where the measured activation energy is under 0.09, so a high one doesn't show that the real capture is slow."], "members": [{"member": "(+1/0)", "note": "Its own record has further notes. DD-r²SCAN's rests on an extended curve.", "HSE06": 0.0, "DD-r²SCAN": 0.01, "HISS": 0.0, "r²SCAN": 0.0}, {"member": "(0/-1)", "note": "HSE06's, DD-r²SCAN's, HISS's and r²SCAN's rest on an extended curve."}]}]}